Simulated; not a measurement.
{"formula": "HgTe", "space_group": "P3_221", "property": "spin–orbit splittings at the band edges", "method": {"name": "r²SCAN with spin–orbit coupling", "program": "dft", "known_error": "In our tests on 11 semiconductors with no atom heavier than tellurium, r²SCAN's split-off energies were typically 5% under the measured ones (in Carrier and Wei, arXiv:cond-mat/0403409), while its gaps are usually too narrow, and its spin splittings have had only one test against measurement (Sakano et al., arXiv:1205.3005)."}, "notes": ["The bands, and so the gap, were made self-consistent with spin–orbit coupling, with no atom moved.", "Coordinates of k are in the reciprocal axes of the conventional cell.", "The remaining notes are on the crystal's structure and ground state.", "Without spin–orbit coupling, a narrow gap in r²SCAN+rVV10 of a compound of Sb, Te, Hg or Tl can be too wide as well as too narrow."], "values": {"r²SCAN_gap_without_the_coupling_eV": 0.7, "r²SCAN_gap_with_the_coupling_eV": 0.65, "valence_top_at": "near k = (0.03, 0, 0.49)", "conduction_bottom_at": "near k = (0, 0, 0.01)", "valence_spin_splitting_meV": 48, "valence_spin_splitting_coefficient_α_eV_Å": 0.6, "conduction_spin_splitting_meV": 3, "conduction_spin_splitting_coefficient_α_eV_Å": 0.24}, "measured": ["Measured on HgTe (F-43m): band gap 0.0 eV (300 K).", "Measured on HgTe (zincblende, F-43m): band gap 0.0 eV (298 K, zero-gap, direct)."], "structure": {"cell": {"a": 4.558, "c": 10.285}, "sites": [["Hg", "3a", 0.3372, 0, "2/3"], ["Te", "3b", 0.4695, 0, "1/6"]], "relaxed_in": "r²SCAN+rVV10", "starting_structure": "a calculated one from the Materials Project"}, "ground_state": {"method": "r²SCAN+rVV10", "program": "dft", "energy_above_hull_meV_per_atom": 9, "magnetic_order": "none"}, "notes_on_the_results": {"notes": ["Without the coupling, the valence edge at A has three levels within 288 meV. With it, the second pair of levels there lies 122 meV lower than the first, and the third 508 meV lower. The closest fit to one threefold level has a split-off energy of 400 meV. That doesn't count as a value, since the fit misses one of the levels by 54 meV.", "Without the coupling, the conduction edge isn't a threefold level that lies clear of the other bands, so it gets no split-off energy.", "Spins at the valence edge: the band's two branches lie 48 meV apart. The edge lies 0.042 Å⁻¹ from A, where time reversal makes them meet, and 12 meV higher than the band there. Near A they part by 2αk, with a linear coefficient α of 0.60 eV Å across [0 0 1] and 0.36 along it. The spins point towards the point or away from it, in a radial pattern. Their component along any one axis makes up at most 42% of their squared length, with each direction of k weighted by its splitting squared.", "Spins at the conduction edge: the band's two branches lie 3.1 meV apart. The edge lies 0.006 Å⁻¹ from Γ, where time reversal makes them meet, and under 1 meV lower than the band there. Near Γ they part by 2αk, with a linear coefficient α of 0.24 eV Å along [0 0 1] and 0.05 across it. The spins keep mostly to one axis, along [0 0 1]. Their component along it makes up 92% of their squared length, with each direction of k weighted by its splitting squared.", "The remaining notes are on the crystal's structure and ground state.", "The crystal lies 9 meV per atom above another structure of this formula, a measured one (COD 1537778) in space group F-43m."]}, "run_times": {"this_property": ["r²SCAN single point, 2 runs (6 atoms): 5 s (75 k-points) and 8 s (243 k-points) on 4 vCPUs.", "r²SCAN single point with band energies, 2 runs (6 atoms, 144 k-points): 10 s (bands at 18 k-points) and 28 s (bands at 113 k-points) on 4 vCPUs (AMD EPYC).", "r²SCAN+SOC single point with band energies (6 atoms, 108 k-points, with a search for the band edges): 1.7 min on 16 vCPUs (AMD EPYC).", "Together these used 31 vCPU-minutes."]}}